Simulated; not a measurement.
{"formula": "FePt3", "space_group": "Pm-3m", "property": "relaxed structure and ground state", "method": {"name": "LDA", "program": "dft", "in_general": "The crystal is relaxed with density functional theory in a plane-wave PAW code, using LDA, the local density approximation, with spin. DFT starts from a learned potential's guess (PET-MAD or PET-OMat) where that lies near the starting structure, and from the starting structure too where the guess goes far. A few collinear magnetic orders are tried wherever a moment survives, and the relaxation keeps the starting symmetry unless such an order lowers it. All this is at 0 K, for perfectly ordered crystals, without zero-point energy, spin–orbit coupling, a Hubbard U or long-range dispersion forces.", "caveats": ["Its PAW files were made for PBE, and in tests two programs' LDA formation energies typically differed by 0.01 eV per atom, and by 0.02 in oxides."]}, "structure": {"cell": {"a": 3.822}, "sites": [["Fe", "1a", 0, 0, 0], ["Pt", "3c", 0, 0.5, 0.5]], "relaxed_in": "LDA", "starting_structure": "a measured one from the Crystallography Open Database", "before_relaxation": {"space_group": "Pm-3m", "cell": {"a": 3.864}, "sites": [["Fe", "1a", 0, 0, 0], ["Pt", "3c", 0, 0.5, 0.5]]}}, "values": {"volume_Å3_per_atom": 13.96, "density_g_per_cm3": 19.07, "formation_energy_eV_per_atom": -0.13, "band_gap_eV": 0.0, "magnetic_order": "antiferromagnetic", "net_spin_moment_μB_per_formula_unit": 0.0, "largest_atomic_spin_moment_μB": 3.09}, "measured": ["Measured at an unlisted temperature: a = 3.864 Å (The Canadian Mineralogist 13, 117, 1975; COD 9013737). The relaxed volume is 3.2% smaller."], "notes_on_the_results": {"notes": ["Relaxed FePt₃: space group Pm-3m, 4 atoms in the primitive cell, 13.96 Å³ per atom, 19.07 g/cm³", "Neighbours: Fe has 12 Pt at 2.70 Å [cuboctahedron]. Pt has 4 Fe at 2.70 Å and 8 Pt at 2.70 Å [cuboctahedron]. The shortest Fe–Fe distance is 3.82 Å.", "Formation energy: −0.130 eV per atom, from hcp Fe (space group P6_3/mmc; LDA puts this form 160 meV per atom lower than bcc Fe) and fcc Pt (space group Fm-3m).", "Magnetism: antiferromagnetic, with no net moment. Spins are opposed in 2/3 of the Fe–Fe pairs at 3.82 Å and in 2/3 at 5.41 Å. The spins form alternating (110) layers, 2.7 Å apart. The moments within atomic spheres, whose radii are about 0.4 of each atom's shortest bond and so grow with it, are Fe ±3.09 μB.", "This is the lowest state found from six collinear starts. On the structure relaxed from parallel spins, rougher runs with fewer k-points give the states these energies in meV per Fe, by the share of Fe–Fe pairs that are opposed: this order (2/3 at 3.83 Å), −122; 1/3 at 3.83 Å, −97; all at 3.83 Å, −14.0; parallel, 0. With each relaxed and with the full k-points, this state lies 125 meV per Fe below parallel spins. The list leaves out the state without moments, which lies at +730.", "This order strains the crystal by up to 0.2%, which is averaged out in the structure above.", "Band gap (LDA): none, so it is a metal. The density of states at the Fermi level, averaged over about 0.1 eV, is 0.84 per eV per atom."]}, "run_times": {"this_calculation": ["LDA single point, 11 runs: from 3 s (4 atoms, 256 k-points, spin-polarised) to 17 s (8 atoms, 432 k-points, spin-polarised, light settings) on 4 vCPUs, summing to 84 s.", "LDA relaxation, 3 runs (spin-polarised): from 8 s (8 atoms, 320 k-points, 4 steps) to 12 s (4 atoms, 3,456 k-points, 4 steps) on 4 vCPUs, summing to 32 s.", "LDA single point with band energies (8 atoms, 784 k-points, bands at 198 k-points, spin-polarised): 21 s on 16 vCPUs (Intel Xeon).", "Together these used 13 vCPU-minutes."]}}